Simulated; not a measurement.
{"formula": "Zr3AlO", "space_group": "Cmcm", "property": "orbital make-up of the electronic states", "method": {"name": "r²SCAN, with Löwdin's projections of the states", "program": "our DFT code", "known_error": "In our tests on 61 crystals, our DFT code and VASP agreed within 0.05 eV on a centre and 1 point on a share nine times in ten, but another choice of orbitals often changes a share by 10 to 60% of itself, and typically moves a centre by 0.1 eV, or by 0.3 for an early metal's d and 0.7 for a metal's p."}, "notes": ["Our DFT code projects the states on free atoms' orbitals, made orthogonal by Löwdin's method, and our own script averages over energy, so counts and shares are approximate.", "A shell's centre is the mean energy of the middle 80% of its filled states, over all its element's atoms, and its marks are the means around their 10% and 90% points. Its count includes its share of the bonds, so a formally empty shell has one too.", "What a shell has below the lowest energy that is counted, as in the 2s bands of N, O and F, is left out, so its count can be short.", "Energies are from the Fermi level, and states are counted down to −12 eV. A shell may have gaps between its marks, so its centre is a mean and needn't be a level. Weight in a distant band can pull a mark far out, and the centre too.", "Densities of states are of both spins, and are converged to about 5%, except beside narrow peaks and in dips. Those at the Fermi level are averaged over about 0.1 eV, so beside a steep edge they take in its tail.", "The rest of the states lies in shells that aren't named, such as most elements' outer s, or in no orbital, as between the atoms. Most metals' empty p shells aren't projected on, so their neighbours' counts and shares take in part of that weight."], "structure": {"cell": {"a": 3.388, "b": 11.424, "c": 8.91}, "sites": [["Zr", "4c", 0, 0.0462, 0.25], ["Zr", "8f", 0, 0.3673, 0.046], ["Al", "4c", 0, 0.7447, 0.25], ["O", "4a", 0, 0, 0]], "relaxed_in": "r²SCAN", "starting_structure": "a calculated one from the Alexandria database"}, "values": {"filled_shells": {"Zr 4d": {"electrons_per_atom": 3.0, "centre_eV": -1.92, "lower_mark_eV": -6.2, "upper_mark_eV": -0.4}, "Al 3p": {"electrons_per_atom": 2.4, "centre_eV": -2.19, "lower_mark_eV": -4.0, "upper_mark_eV": -0.7}, "O 2p": {"electrons_per_atom": 4.8, "centre_eV": -7.08, "lower_mark_eV": -7.6, "upper_mark_eV": -5.9}}, "states_at_the_fermi_level_per_eV_per_atom": 0.48, "mean_states_per_eV_per_atom_in_ranges_from_the_fermi_level": {"−1.5 to 0 eV": 0.68, "−0.3 to 0 eV": 0.49, "0 to 0.3 eV": 0.54, "0 to 1.5 eV": 0.53}, "shares_at_the_fermi_level_percent": {"Zr 4d": 83, "Al 3p": 7, "O 2p": 2, "the rest": 7}, "states_at_the_fermi_level_per_eV_per_atom_of_its_element": {"Zr 4d": 0.67, "Al 3p": 0.18, "O 2p": 0.06}}, "ground_state": {"method": "r²SCAN", "program": "our DFT code", "energy_above_hull_meV_per_atom": 3, "magnetic_order": "none"}, "notes_on_the_results": {"notes": ["Within 1.5 eV of the Fermi level the density of states, per eV and atom and averaged over about 0.1 eV, is highest (0.92) at −0.55 eV. Within 1.5 eV of the Fermi level it is lowest (0.43) at +1.15 eV."]}, "run_times": {"this_property": ["Our DFT code, r²SCAN single point with density of states (10 atoms, 484 k-points, 3,200-point k-mesh for the density of states): 31 s on 16 vCPUs (AMD EPYC)."]}}